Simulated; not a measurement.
{"step": "CH2N* → CH2* + N*", "face": "ScSi(010)", "about": "Part of a network of reactions for the thermal atomic layer deposition of ScSi on itself. The slab was cut from the crystal at rev-vdW-DF2's lattice (a = 3.975, b = 9.870, c = 3.658 Å), and is 7.6 Å thick, with its lowest 50% of atoms held and Sc and Si outermost. In rev-vdW-DF2 it had the lowest surface energy of 26 endings of 9 low-index faces that aren't polar, each in its smallest cell, at chemical potentials midway between those of the film's equilibria with its two neighbouring solids. In rev-vdW-DF2's tests of this slab with Cl, CO and an adatom, a finer k-mesh than the energies' moved an energy of adsorption by up to 0.01 eV (0.6%), a wider cell (where the site was the same) by 0.007 eV (0.3%), and more held layers by 0.02 eV (1.1%), where the percentages are of those energies' mean size. Its low work function can bring the program's warning of density in the vacuum, but 7.5 Å more vacuum moved the energies of HN(CH₃)₂, CH₃ and Br by at most 0.001 eV (0.1% of their binding).", "method": "Plane-wave PAW DFT in our DFT code. rev-vdW-DF2 made the structures and vibrations, from starts that learned potentials proposed, and r²SCAN+rVV10, optB88-vdW and RPBE are single points on those structures. optB88-vdW is close kin to rev-vdW-DF2, so their agreement shows little, and RPBE has no dispersion, so it binds large fragments too weakly. A star marks what is adsorbed. Each fragment is alone in its cell on a clean face, where a film that grows is crowded and rough. Energies are electronic, with no zero-point energy unless they say so. The slab is Sc32Si32, with its lowest 32 atoms held, in a cell of 1.16 nm² by 22.5 Å, with a dipole correction. Its k-mesh is 2×2 shifted for structures and 3×3 for energies, which are extrapolated from a Gaussian smearing of 0.2 eV. Each energy had a search for lower electronic states. rev-vdW-DF2's also tested for a magnet, and the other methods have spin only where it found one. Wavenumbers are with the slab held still, so by the reduced mass the stretch of a bond to one of its atoms is too low, by up to about half where that atom is much the lighter. Reactants and products are each at their lowest found, and apart, from runs that aren't among those timed here. Atoms count as bonded within 1.22 times the sum of their covalent radii plus 0.1 Å, and hollows of different stacking aren't told apart.", "search": "The learned potential PET-MAD began 18 scans and 40 guesses with the bonds half made, and refined the lowest, which it also tried at 24 other places. Another learned potential climbed from 32 copies of the lowest tops. DFT tried 2 of the lowest paths, and a lower one may exist. Moves between sites and conformers are taken to be faster than the step. One calculator jumped between all these structures, which is the likely cause of any warning on its trajectory's energy.", "known_errors": ["Against 15 barriers of small molecules on Ru, Rh, Ir and NiAl, derived from measurements (three are those of functionals that match molecular beams, one of them RPBE), the mean absolute error was 0.41 eV (46% of the mean size) in rev-vdW-DF2, 0.50 (55%) in r²SCAN+rVV10, 0.35 (39%) in optB88-vdW and 0.16 (18%) in RPBE. On average rev-vdW-DF2 put the 7 from the gas 0.56 eV (77%) too low, the 5 splittings on the surface 0.29 eV (31%) too low and the 3 recombinations 0.28 eV (22%) too high. In rev-vdW-DF2, 29 differences between them of over 0.2 eV (0.87 on average) were 58% off, and 86% had the right sign. So rev-vdW-DF2 missed our pass mark (0.2 eV and 25%, with differences under 50% off and 85% right in sign). RPBE met it. Trends between faces are barely tested. No measured case had a halogen, a precursor or a large ligand, or was on Mo or a silicide.", "A random 162 steps were searched again on PET-MAD alone, about three times as hard and from another seed. In rev-vdW-DF2 its top was over 0.1 eV lower (about 14% of a typical barrier) in 24, and that much higher in 11. Only 10 of the lower ones were converged saddles that lead to the products, and those were at most 0.5 eV lower.", "As a test of the program alone, VASP made r²SCAN+rVV10 single points on the same structures for 1099 steps of smaller fragments without spin. Its barriers differed from our DFT code's by a mean 0.004 eV (0.6% of their mean size), and by at most 0.03."], "outcome": "The top is a saddle that was converged on DFT's forces, with a negative curvature along its mode. DFT relaxations from its two sides gave the structures before and after it. Those could stop at 0.05 eV/Å, so either may be a shelf and no true minimum.", "top_above_the_reactants_eV": {"rev-vdW-DF2": 1.14, "r²SCAN+rVV10": 1.19, "optB88-vdW": 1.16, "RPBE": 1.43, "range": "0.29 eV, 24% of their mean size (0.05 eV without RPBE)"}, "reaction_energy_eV": {"rev-vdW-DF2": 0.17, "r²SCAN+rVV10": 0.15, "optB88-vdW": 0.16, "RPBE": 0.39, "range": "0.24 eV, 110% of their mean size (0.02 eV without RPBE)", "signs": "agree"}, "rates": {"about": "By transition-state theory, at kT/h over the highest in free energy of the top and the two sides, with no tunnelling, diffusion or count of equivalent paths. Where two fragments meet, a constant is per site, and is to be multiplied by both coverages. The adsorbate's atoms vibrate harmonically on a rigid slab, with imaginary modes and those under 50 cm⁻¹ raised to that, which understates the entropy of what is loosely bound.", "°C": [200, 300, 400], "forward": {"rev-vdW-DF2_zero_point_change_to_the_top_eV": -0.08, "rev-vdW-DF2_prefactor_over_the_top_at_300_°C_per_s": "2.1e+12", "log10_rate_constant_per_s": {"rev-vdW-DF2": [1.0, 3.0, 4.4], "r²SCAN+rVV10": [0.4, 2.6, 4.0], "optB88-vdW": [0.7, 2.8, 4.3], "RPBE": [-2.1, 0.5, 2.3], "range": [3.1, 2.5, 2.1], "range_without_RPBE": [0.6, 0.4, 0.4]}}, "backward": {"rev-vdW-DF2_zero_point_change_to_the_top_eV": 0.01, "rev-vdW-DF2_prefactor_over_the_top_at_300_°C_per_s": "3.8e+12", "log10_rate_constant_per_s": {"rev-vdW-DF2": [2.1, 3.9, 5.2], "r²SCAN+rVV10": [1.4, 3.4, 4.8], "optB88-vdW": [1.8, 3.7, 5.0], "RPBE": [1.4, 3.4, 4.8], "range": [0.7, 0.5, 0.4], "range_without_RPBE": [0.7, 0.5, 0.4]}}}, "in_rev-vdW-DF2": {"apart": {"CH2N*": "C to 1 Sc; H to 1 Sc; N to 2 Sc", "CH2*": "C to 2 Sc and 1 Si", "N*": "N to 2 Sc and 2 Si"}, "along_the_path": {"before": {"eV_against_the_top_on_the_structures_mesh": -0.79, "parting_C1–N4_Å": 1.48, "bonded": "C to 2 Sc and 1 Si; N to 2 Sc and 1 Si"}, "top": {"eV_against_the_top_on_the_structures_mesh": 0.0, "parting_C1–N4_Å": 2.04, "bonded": "C to 2 Sc and 1 Si; N to 2 Sc and 1 Si"}, "after": {"eV_against_the_top_on_the_structures_mesh": -1.13, "parting_C1–N4_Å": 2.93, "bonded": "C to 2 Sc and 1 Si; N to 2 Sc and 2 Si"}}, "at_the_top": {"bonds_to_the_slab_Å": {"C1–Si(s)": [2.02], "C1–Sc(s)": [2.44, 2.44], "N4–Si(s)": [1.84], "N4–Sc(s)": [2.12, 2.13]}, "own_bonds_Å": {"C1–H2": 1.11, "C1–H3": 1.11}, "bader_charge_e": -2.35, "bader_charges_e": {"C1": -0.76, "H2": -0.02, "H3": -0.02, "N4": -1.55}, "work_function_eV": {"clean": 2.93, "with_it": 3.06}, "d_band_centre_of_the_bonded_atoms_when_clean_eV": 1.38, "largest_move_of_a_slab_atom_Å": 0.19, "wavenumbers_cm-1": "616i 247 249 394 425 504 537 616 731 1348 2832 2888", "structure_Å": "C1 0.00 0.00 1.23; H2 -0.63 0.62 1.91; H3 0.66 -0.57 1.91; N4 -1.36 -1.48 0.91; Si(s) -0.62 -0.67 -0.57; Sc(s) -0.72 1.99 0.02; Sc(s) 2.04 -0.55 0.02; Sc(s) -0.49 -3.25 0.11; Sc(s) -3.20 -0.76 0.11"}}, "run_times": ["a search for a fragment's poses with the learned potential PET-MAD (68 atoms): 114 s on 16 vCPUs (Intel Xeon).", "a search for a step's saddles with the learned potential PET-MAD (68 atoms): 325 s on 16 vCPUs (AMD EPYC).", "rev-vdW-DF2 search for a saddle and its ends in our DFT code, with the learned potential PET-MAD choosing the steps (68 atoms): 931 s on 16 vCPUs (Intel Xeon).", "rev-vdW-DF2 relaxation of a slab in our DFT code (64 atoms): 66 s on 16 vCPUs (Intel Xeon).", "rev-vdW-DF2 single point on a slab in our DFT code, with a search for lower electronic states, 3 runs (64 to 68 atoms): 38 to 219 s each on 16 vCPUs (AMD EPYC, Intel Xeon).", "r²SCAN+rVV10 single point on a slab in our DFT code, with a search for lower electronic states, 2 runs (64 to 68 atoms): 105 to 267 s each on 16 vCPUs (AMD EPYC, Intel Xeon).", "optB88-vdW single point on a slab in our DFT code, with a search for lower electronic states, 2 runs (64 to 68 atoms): 42 to 47 s each on 16 vCPUs (AMD EPYC).", "RPBE single point on a slab in our DFT code, with a search for lower electronic states, 2 runs (64 to 68 atoms): 33 to 60 s each on 16 vCPUs (AMD EPYC, Intel Xeon).", "searches for saddles and their ends with a learned potential, and not DFT (68 atoms): 12 s on one shared H100.", "rev-vdW-DF2 force constants of an adsorbate by finite differences in our DFT code (68 atoms): 574 s on 16 vCPUs (Intel Xeon)."]}